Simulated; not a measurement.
{"formula": "GaBO3", "space_group": "R-3c", "property": "relaxed structure and ground state", "method": {"name": "r²SCAN+D3", "program": "dft", "in_general": "The crystal is relaxed with density functional theory in a plane-wave PAW code, using r²SCAN+D3, with spin. That is r²SCAN, a meta-GGA functional, with the D3(BJ) correction for dispersion forces. DFT starts from a learned potential's guess (PET-MAD or PET-OMat) where that lies near the starting structure, and from the starting structure too where the guess goes far. A few collinear magnetic orders are tried wherever a moment survives, and the relaxation keeps the starting symmetry unless such an order lowers it. All this is at 0 K, for perfectly ordered crystals, without zero-point energy, spin–orbit coupling or a Hubbard U. D3 adds an attraction between pairs of atoms, whose strength goes by their elements and their numbers of neighbours. It is used with Becke–Johnson damping and without its three-body term. D4 has one, but its pair terms differ too, since they depend on charges and have other fitted numbers. In the binding between layers, chains or molecules, that difference outweighed the triples in about half of 38 crystals that we compared. For some elements the pairs' strength can change abruptly with the number of neighbours, which put steps of up to 75 meV per atom in the energies of their measured crystals as we scaled the cells. Such steps turned up with Cr, Mn, Fe, Co, Ni, Ge, Mo, Tc, Ru, Pd, In, Sn, W, Re, Tl and Pb, though seldom with some of them."}, "values": {"volume_Å3_per_atom": 8.52, "density_g_per_cm3": 5.01, "formation_energy_eV_per_atom": -2.376, "band_gap_eV": 5.11, "least_direct_gap_eV": 5.11, "magnetic_order": "none"}, "structure": {"cell": {"a": 4.567, "c": 14.148}, "sites": [["Ga", "6b", 0, 0, 0], ["B", "6a", 0, 0, 0.25], ["O", "18e", 0.3011, 0, 0.25]], "relaxed_in": "r²SCAN+D3", "starting_structure": "a measured one from the Crystallography Open Database", "before_relaxation": {"space_group": "R-3c", "cell": {"a": 4.566, "c": 14.176}, "sites": [["Ga", "6b", 0, 0, 0], ["B", "6a", 0, 0, 0.25], ["O", "18e", 0.302, 0, 0.25]]}}, "measured": ["Measured at 100 K: a = 4.566 Å and c = 14.176 Å (Wang et al., Crystals, 2015; COD 1520321). The relaxed volume is 0.1% smaller. In the measured cell, the relaxed fractional coordinates put every atom within 0.01 Å of its measured place."], "notes_on_the_results": {"notes": ["Relaxed GaBO₃: space group R-3c, 10 atoms in the primitive cell, 8.52 Å³ per atom, 5.01 g/cm³", "Neighbours: Ga has 6 O at 1.99 Å [GaO₆ octahedron]. B has 3 O at 1.38 Å. O has 1 B at 1.38 Å and 2 Ga at 1.99 Å. The shortest Ga–Ga distance is 3.54 Å.", "Formation energy: −2.376 eV per atom, from α-Ga (space group Cmce), α-rhombohedral B (space group R-3m) and O₂ molecules.", "Magnetism: no moments survive from a start with parallel spins.", "Band gap (r²SCAN+D3): 5.11 eV, direct, at Γ."]}, "run_times": {"this_calculation": ["r²SCAN+D3 single point, 2 runs (10 atoms): 7 s (100 k-points, spin-polarised) and 10 s (448 k-points) on 4 vCPUs (Intel Xeon).", "r²SCAN+D3 relaxation (10 atoms, 100 k-points, 6 steps): 7 s on 4 vCPUs (Intel Xeon).", "r²SCAN+D3 single point with band energies, 2 runs (10 atoms, 100 k-points): 6 s (bands at 14 k-points) and 10 s (bands at 90 k-points) on 4 vCPUs (Intel Xeon).", "s-dftd3, D3 dispersion energies at several volumes (10 atoms): 1 s on 4 vCPUs (AMD EPYC).", "Together these used 2.7 vCPU-minutes."]}}